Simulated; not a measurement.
{"molecule": "Mg(OiPr)2", "what": "The cross section and rate for the ionisation of diisopropoxomagnesium by electrons, with its polarisability, in the gas", "formula": "C6H14MgO2", "ligands": {"OiPr": "isopropoxo"}, "about": "Each species is calculated as one molecule in vacuum, in its lowest form found. Molecules are chosen to fill series, and some have never been made.", "series": ["The ions of M(OiPr)2, in the gas", "The ions of Mg(OiPr)X, in the gas", "The ions of MgX2, in the gas", "The ions of MgH₂₋ₙ(OiPr)ₙ, in the gas", "The ions of MgCl₂₋ₙ(OiPr)ₙ, in the gas", "The ions of Mg(NH2)₂₋ₙ(OiPr)ₙ, in the gas", "The ions of Mg(OH)₂₋ₙ(OiPr)ₙ, in the gas"], "method": {"structure": "The lowest form found of the neutral, a singlet, from starts that the learned potential OrbMol-v2 proposed. It was relaxed in ωB97X-D3(BJ), in PySCF.", "cross_section": "The binary-encounter-Bethe (BEB) model of Kim and Rudd (Phys. Rev. A 50, 3954), a formula with no fitted constant, on the binding and kinetic energies of Hartree–Fock orbitals from PySCF 2.15.1. Those are in def2-TZVP. The level with the largest share (96%) of the orbital that ωB97X-D3(BJ)'s ion lacks is moved to ωB97M-V's vertical ionisation energy, as is any that lies above that, and the others keep Hartree–Fock's energies, which are often too deep. The rates depend strongly on those levels, so they're rougher than the peak. It's the total over all the ions that a collision gives, but leaves out excitation followed by autoionisation. Orbitals of like energies are listed together. Atoms beyond Ne have that basis uncontracted, and SBKJC core potentials, after Huo and Kim (Chem. Phys. Lett. 319, 576). Ionisation from those cores is left out.", "on_G₀W₀'s_levels": "The same sum, on ωB97X-D3(BJ)'s orbitals in that basis, with their binding energies from PySCF's G₀W₀ (density-fitted, by analytic continuation), and with no level moved. Each estimates a band of the photoelectron spectrum, without spin–orbit coupling, though beyond about 20 eV a real band often breaks up into satellites. Levels that DFT puts deeper than 40 eV only keep DFT's energies, and are marked so. A level's make-up is Löwdin's, in the free atoms' orbitals.", "dipole_and_polarisability": "ωB97M-V without its VV10 term, in PySCF, with all electrons in x2c-TZVPPall and diffuse functions. The polarisability is the electronic part alone, from the dipole in small static fields."}, "checks_against_measurements": ["On 13 measured peak cross sections of main-group molecules (etchants, CO2 and halides of Si, Ga, Ge and Sn), BEB on Hartree–Fock's levels is off by a mean of 1.54 Å² (20.6%), and it misses the limits that were set beforehand (20% in values, 50% in their differences, and 85% of those with the right sign). Its mean signed error is -9.8%, and its largest is 3.71 Å². Its differences between related molecules are 38% off, and 10 of the 11 that are clearly not zero have the right sign. On those 13, BEB on G₀W₀'s levels is off by 22.7%, and misses the limits too. On 7 more (alcohols, oxides of nitrogen and C2H2), which are too few to judge, the two are off by 12.5% and 20.6%, or 16.1% and 19.5% with a rough value for SiMe4.", "The rates, and the cross sections away from the peak, aren't checked.", "On 240 measured photoelectron bands up to 20 eV, of 50 small closed-shell molecules with no metal (matched in order), G₀W₀ is off by a mean of 0.24 eV (1.6%) and at most 1.0 eV, which passes the limit of 3% that was set beforehand. On 58 measured first bands of closed shells, many with heavy atoms, G₀W₀ is off by a mean of 0.15 eV (1.3%) and at most 0.5 eV, which passes the limit of 3% that was set beforehand. Radicals' aren't checked.", "On 16 measured polarisabilities (of hydrides, halides, three metallocenes and OsO4), ωB97M-V is off by a mean of 0.31 Å³ (3.6%), which passes the limit of 6% that was set beforehand, as do its trends. It had no case like this one, so this counts as unchecked."], "vertical_ionisation_energy_eV": {"ωB97M-V": 9.32, "PBE0-D3(BJ)": 8.66, "r²SCAN-D4": 8.27, "B2GP-PLYP-D3(BJ)": 9.14}, "Hartree–Fock_orbitals_[binding_eV,kinetic_eV,electrons]": [[10.8, 50.0, 4, "moved to the ionisation energy"], [10.9, 50.9, 4], [13.4, 34.4, 8], [14.1, 37.4, 4], [14.3, 26.9, 4], [15.7, 33.8, 4], [16.2, 33.7, 4], [17.2, 32.5, 4], [21.0, 39.7, 4], [25.0, 35.0, 4], [27.5, 40.8, 4], [34.8, 67.7, 4], [305.4, 436.0, 12], [557.5, 794.4, 4]], "BEB_cross_section_Å²": {"10 eV": 0.156, "12 eV": 0.816, "15 eV": 2.54, "20 eV": 7.19, "30 eV": 14.2, "50 eV": 20.3, "70 eV": 21.8, "100 eV": 21.4, "200 eV": 17.2, "500 eV": 10.2, "1000 eV": 6.19}, "its_peak": {"eV": 78, "Å²": 21.9}, "BEB_rate_coefficient_for_Maxwellian_electrons_m³_per_s": {"kT = 2 eV": {"value": 4.6e-16, "with_the_methods'_highest_and_lowest_ionisation_energies": [4.6e-16, 7.4e-16]}, "kT = 3 eV": {"value": 3.8e-15, "with_the_methods'_highest_and_lowest_ionisation_energies": [3.8e-15, 5e-15]}, "kT = 5 eV": {"value": 2.6e-14, "with_the_methods'_highest_and_lowest_ionisation_energies": [2.6e-14, 3e-14]}, "kT = 10 eV": {"value": 1.4e-13, "with_the_methods'_highest_and_lowest_ionisation_energies": [1.4e-13, 1.5e-13]}}, "on_G₀W₀'s_levels": {"G₀W₀_levels_[binding_eV,kinetic_eV,electrons,make-up]": [[9.7, 53.5, 8, "70% O 2p"], [12.6, 34.1, 8, "52% C 2p, 33% H 1s"], [13.3, 38.6, 4, "46% C 2p, 26% O 2p"], [13.6, 27.4, 4, "59% C 2p, 38% H 1s"], [14.5, 32.7, 4, "63% C 2p"], [15.1, 33.6, 4, "56% C 2p"], [15.9, 32.8, 4, "51% C 2p, 22% O 2p"], [18.9, 40.8, 4, "26% H 1s, 25% C 2s"], [22.2, 35.8, 4, "48% C 2s, 33% H 1s"], [24.0, 42.7, 4, "49% C 2s, 22% H 1s"], [29.4, 67.2, 4, "62% O 2s"], [279.4, 435.5, 12, "99% C 1s", "DFT's"], [521.3, 793.8, 4, "100% O 1s", "DFT's"]], "BEB_cross_section_Å²": {"10 eV": 0.117, "12 eV": 0.953, "15 eV": 3.3, "20 eV": 8.72, "30 eV": 16.5, "50 eV": 22.9, "70 eV": 24.2, "100 eV": 23.6, "200 eV": 18.8, "500 eV": 11.1, "1000 eV": 6.71}, "its_peak": {"eV": 74, "Å²": 24.3}, "BEB_rate_coefficient_for_Maxwellian_electrons_m³_per_s": {"kT = 2 eV": 5.7e-16, "kT = 3 eV": 4.7e-15, "kT = 5 eV": 3.1e-14, "kT = 10 eV": 1.7e-13}, "agreement": "Its first level, at 9.63 eV, is 3% above ωB97M-V's vertical ionisation energy. Its peak is 11% above that on Hartree–Fock's levels, and its rate at kT = 3 eV is 23% above theirs."}, "in_ωB97M-V": {"dipole_moment_D": 0.01, "mean_polarisability_Å³": 15.8}, "atoms_in_ωB97X-D3(BJ)_Å": "Mg 0.000 0.000 0.000; C -2.847 2.649 -0.257; C -2.658 1.340 -1.025; C -3.819 0.376 -0.781; O -1.447 0.743 -0.681; H -2.003 3.330 -0.448; H -3.778 3.161 -0.552; H -2.892 2.449 0.827; H -2.640 1.582 -2.108; H -4.781 0.814 -1.094; H -3.665 -0.559 -1.343; H -3.885 0.127 0.292; C 3.727 -1.170 0.025; C 2.609 -1.423 1.037; C 2.308 -2.916 1.176; O 1.458 -0.724 0.677; H 3.930 -0.090 -0.058; H 3.430 -1.544 -0.969; H 4.661 -1.676 0.320; H 2.955 -1.053 2.025; H 3.197 -3.478 1.508; H 1.503 -3.077 1.909; H 1.981 -3.327 0.206", "run_times": ["ωB97X-D3(BJ) relaxations of a neutral species, with its vibrations, and its single points in four functionals and with spin–orbit coupling, and its ions at that structure, its Hartree–Fock orbitals and its dipole in small fields, in PySCF (23 atoms): 1,044 s on 8 vCPUs (Intel Xeon).", "ωB97X-D3(BJ) single points of a neutral and its cation, with the neutral's Hartree–Fock orbitals and G0W0 levels, in PySCF (23 atoms): 192 s on 8 vCPUs (Intel Xeon)."]}